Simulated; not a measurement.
{"material": "amorphous SiO₂/largely crystalline HfO₂ with an oxide layer of 75% Ti and 25% Be", "family": "dipole layers between amorphous silica and largely crystalline hafnia", "design": {"dopant": "Ti", "codopant": "Be", "share": 25}, "added_cations_1e14_per_cm2": {"Be": 1.81, "Ti": 5.44}, "method": "Learned potentials made this structure. NEP89 quenched the two films, and PET-MAD relaxed them, and then, with every mass set to 25 u, melted the middle of the stack at 5000 K, held it at 3200 K for 4.5 ps, cooled it to 1400 K in 9 ps and then to 100 K, and relaxed it. r²SCAN at 500 eV (PAW, Γ point, dipole correction) then relaxed it for up to 12 steps, towards 0.12 eV/Å. Atoms tagged 0 stayed where the potentials put them, and those tagged 2 moved as one body. The undoped stacks' and crystalline oxides' values were calculated beforehand in the DFT code, with the same PAW files. A threshold shift is the vacuum step of a blank, which is the same stack with a layer of HfO₂, less this stack's.", "check_against_measurements": "This method missed its check: for six elements, differences between mean shifts were 0.32 V off, where 0.25 was allowed and predicting no change gives 0.44. That supports a large change's direction, and not its size. The other quantities are unchecked. No measured shift was compared for Be. Measured with Ti alone, in other stacks: about +0.25 V for 1 nm of its oxide (Maeng et al., Applied Physics Letters 96, 082905, 2010).", "limits": "There is no silicon channel, gate metal or fixed charge, and the layer was put at the interface by hand. The potentials have no explicit long-range electrostatics. PET-MAD's energies favour large dipoles more than r²SCAN's do, so it probably exaggerates differences between layers. The slab's free faces can set its gap. The melt's height is fixed by an assumed volume for each oxide, which the added thickness mostly repeats.", "note": "This is one small glass. Its step scatters from glass to glass by 0.6 to 1.2 V, depending on the layer, so only the mean of many is a prediction. A state's shares are as the DFT code divides it among the atoms, and another division would give other shares.", "zero_of_the_shifts": "The blank only adds HfO₂ to HfO₂, which should shift nothing, yet its vacuum step lies 0.26 ± 0.05 V from that of the stack with no layer, for an unknown cause. So the zero of these shifts is unsure by about that much, and those from the blank were mostly more negative than the measured ones. This layer's mean shift is negative from the blank and positive from the stack with no layer, so the calculation doesn't show which way it moves a threshold.", "threshold_shift_of_all_cells_V": {"mean": -0.066, "standard_error": 0.066, "cells": 126, "mean_from_the_stack_with_no_layer": 0.199}, "r2SCAN": {"vacuum_step_hafnia_less_silica_eV": -1.566, "slab_gap_eV": 3.211, "highest_filled_state_shares": {"O": 0.95, "Si": 0.01, "Hf": 0.01, "Ti": 0.03, "Be": 0.0}, "lowest_empty_state_shares": {"O": 0.21, "Si": 0.01, "Hf": 0.02, "Ti": 0.76, "Be": 0.0}, "threshold_shift_V": 0.017, "largest_force_left_eV_per_angstrom": 0.076, "dopants": {"Be": {"effective_coordination_number": 2.87, "oxygen_bond_angstrom": 1.547, "share_of_its_oxygens_on_Si": 0.67, "share_of_its_oxygens_on_Hf": 0.33}, "Ti": {"effective_coordination_number": 3.88, "oxygen_bond_angstrom": 1.848, "share_of_its_oxygens_on_Si": 0.3, "share_of_its_oxygens_on_Hf": 0.45}}, "Si_O_Si_bridges": 43, "oxygens_on_one_Si": 10, "O_O_bonds": 0}, "structure_from_the_learned_potentials": {"cell_angstrom": [10.5, 10.5, 29.0], "elements": "O O Si O O O O O O O Si O O O Si Si O O Si Si O O Si Si O O Si O Si Si O Si Si Si Si Si O Si Si O Si O Si O O O O O Si O O O O O O Si O O O O O O O Si O O Si O O O O O Hf O O Hf O O O O O Hf Hf Hf O Hf O O O O Hf O O O Hf O O Hf Hf O O O O O O O Hf O O O Hf Hf Hf O O O O O O O O Hf O O O Hf Hf Hf O Hf O Hf O O Hf O O O O Hf Hf Hf O O O O O Ti O O Be Be Ti O O O O Ti O O Ti O O O Ti Ti", "tags": "0101110100101101000010010111110001110000000001010000111101111101111110002112122122111122222122111122112112122111211221212211211212222112112212211111111111111111111111", "positions_angstrom": [[8.918, 8.432, 8.528], [3.019, 0.814, 11.977], [9.775, 1.052, 7.294], [7.883, 10.091, 10.276], [9.897, 8.207, 10.868], [5.6, 0.677, 11.226], [4.837, 8.443, 8.126], [1.43, 8.82, 12.387], [6.283, 1.078, 8.742], [0.777, 1.049, 6.707], [7.347, 7.188, 12.529], [5.702, 6.305, 5.698], [0.404, 1.158, 11.383], [4.988, 6.668, 10.124], [7.134, 6.383, 6.57], [1.565, 1.261, 12.511], [3.78, 4.45, 5.443], [2.109, 9.531, 5.582], [1.842, 8.138, 6.424], [5.511, 2.351, 8.096], [6.784, 8.226, 13.63], [2.535, 3.349, 7.396], [4.111, 5.93, 6.094], [7.895, 3.789, 10.538], [6.579, 3.515, 7.874], [1.172, 9.706, 9.871], [0.741, 0.777, 9.859], [3.698, 5.226, 11.656], [1.008, 8.427, 10.916], [8.524, 8.605, 10.109], [4.159, 5.885, 7.717], [8.142, 3.76, 7.596], [2.794, 3.078, 8.966], [9.784, 5.275, 12.682], [2.182, 5.514, 10.98], [0.123, 9.358, 16.272], [8.94, 2.442, 6.995], [2.239, 0.499, 6.28], [9.228, 8.556, 6.938], [8.087, 7.658, 6.168], [5.133, 6.892, 8.561], [8.111, 5.044, 6.57], [3.501, 2.99, 6.132], [4.367, 2.756, 9.165], [4.866, 2.257, 6.622], [8.934, 4.334, 11.666], [2.849, 6.98, 5.775], [6.364, 4.436, 10.632], [3.508, 9.333, 8.456], [3.264, 0.193, 7.562], [6.653, 6.576, 8.112], [2.259, 8.384, 7.992], [7.458, 7.671, 10.954], [1.281, 5.494, 16.245], [1.789, 2.834, 12.82], [4.197, 10.381, 11.395], [0.204, 7.961, 6.48], [2.201, 4.375, 9.804], [7.681, 2.197, 10.684], [6.118, 6.022, 12.542], [4.436, 9.202, 12.439], [6.362, 4.13, 14.955], [8.663, 4.085, 9.106], [6.884, 0.859, 10.256], [3.749, 9.768, 9.974], [1.842, 7.041, 10.474], [5.278, 5.519, 11.221], [1.924, 1.784, 9.397], [10.237, 4.762, 14.148], [9.102, 10.183, 6.685], [2.8, 1.732, 5.35], [9.939, 0.973, 8.914], [10.364, 7.988, 23.224], [5.134, 10.376, 19.984], [10.347, 5.403, 18.251], [6.864, 2.74, 23.226], [1.67, 5.112, 19.956], [1.617, 4.033, 23.598], [3.364, 1.264, 21.837], [5.17, 5.103, 19.963], [10.362, 9.239, 21.64], [3.364, 2.738, 23.224], [5.132, 1.137, 18.394], [10.315, 9.161, 19.499], [8.813, 6.559, 12.903], [8.458, 6.326, 18.261], [8.614, 1.594, 23.65], [3.364, 6.515, 21.838], [6.865, 6.514, 21.838], [8.612, 9.283, 23.598], [8.614, 5.402, 22.126], [8.762, 2.556, 16.272], [10.365, 6.517, 21.834], [1.613, 1.592, 23.648], [1.704, 1.211, 18.298], [5.098, 6.08, 16.26], [6.848, 7.544, 17.978], [10.456, 3.776, 19.539], [3.364, 7.988, 23.225], [5.114, 1.592, 23.65], [1.761, 10.375, 19.912], [0.951, 5.306, 12.133], [10.363, 1.266, 21.838], [3.451, 2.298, 18.007], [4.109, 9.542, 15.364], [5.115, 6.842, 23.65], [5.069, 6.409, 18.244], [6.863, 9.238, 21.642], [10.363, 3.989, 21.644], [6.836, 10.42, 17.964], [6.898, 8.991, 19.5], [8.493, 1.132, 17.845], [6.865, 7.987, 23.225], [1.485, 7.857, 19.535], [10.231, 8.334, 17.504], [5.11, 4.033, 23.599], [8.61, 4.034, 23.6], [1.631, 2.554, 19.891], [6.864, 1.265, 21.838], [5.179, 2.539, 19.862], [8.616, 6.842, 23.65], [5.114, 0.152, 22.125], [8.487, 10.342, 19.973], [0.505, 2.991, 17.722], [3.364, 3.988, 21.64], [3.391, 3.696, 19.569], [6.864, 3.686, 19.57], [1.613, 0.153, 22.123], [3.396, 5.074, 18.12], [5.114, 5.403, 22.126], [5.113, 9.282, 23.598], [8.612, 0.154, 22.125], [6.864, 3.987, 21.642], [6.817, 4.967, 17.986], [3.333, 8.921, 19.499], [1.612, 9.283, 23.596], [0.385, 8.632, 14.892], [8.49, 5.12, 19.964], [3.364, 9.237, 21.641], [10.364, 2.738, 23.226], [1.787, 6.283, 18.16], [1.613, 5.403, 22.126], [1.613, 6.842, 23.65], [0.978, 0.492, 13.833], [5.082, 7.871, 19.744], [8.973, 1.792, 13.631], [8.734, 7.839, 19.634], [7.343, 3.862, 16.351], [3.356, 7.605, 17.868], [8.703, 5.206, 16.406], [3.109, 9.785, 16.466], [0.926, 9.362, 13.69], [4.926, 8.597, 14.046], [9.445, 0.044, 16.112], [4.167, 7.007, 14.024], [1.548, 10.178, 16.661], [0.846, 2.929, 15.259], [4.841, 5.434, 14.676], [3.586, 10.288, 17.928], [6.619, 2.47, 17.69], [1.62, 4.1, 14.04], [3.325, 4.448, 14.545], [8.674, 2.639, 19.293], [10.301, 0.456, 18.466], [9.964, 1.524, 14.866], [10.461, 4.342, 16.36]]}, "structure_after_r2SCAN": {"cell_angstrom": [10.5, 10.5, 29.0], "elements": "O O Si O O O O O O O Si O O O Si Si O O Si Si O O Si Si O O Si O Si Si O Si Si Si Si Si O Si Si O Si O Si O O O O O Si O O O O O O Si O O O O O O O Si O O Si O O O O O Hf O O Hf O O O O O Hf Hf Hf O Hf O O O O Hf O O O Hf O O Hf Hf O O O O O O O Hf O O O Hf Hf Hf O O O O O O O O Hf O O O Hf Hf Hf O Hf O Hf O O Hf O O O O Hf Hf Hf O O O O O Ti O O Be Be Ti O O O O Ti O O Ti O O O Ti Ti", "tags": "0101110100101101000010010111110001110000000001010000111101111101111110002112122122111122222122111122112112122111211221212211211212222112112212211111111111111111111111", "positions_angstrom": [[8.918, 8.432, 8.528], [3.095, 0.784, 11.984], [9.775, 1.052, 7.294], [7.917, 10.082, 10.277], [9.952, 8.206, 10.853], [5.644, 0.649, 11.222], [4.837, 8.443, 8.126], [1.51, 8.844, 12.345], [6.283, 1.078, 8.742], [0.777, 1.049, 6.707], [7.431, 7.147, 12.529], [5.702, 6.305, 5.698], [0.46, 1.134, 11.392], [5.026, 6.66, 10.13], [7.134, 6.383, 6.57], [1.643, 1.24, 12.496], [3.78, 4.45, 5.443], [2.109, 9.531, 5.582], [1.842, 8.138, 6.424], [5.511, 2.351, 8.096], [6.88, 8.169, 13.65], [2.535, 3.349, 7.396], [4.111, 5.93, 6.094], [7.931, 3.769, 10.542], [6.579, 3.515, 7.874], [1.198, 9.712, 9.839], [0.751, 0.777, 9.851], [3.752, 5.208, 11.651], [1.06, 8.434, 10.889], [8.567, 8.6, 10.11], [4.159, 5.885, 7.717], [8.142, 3.76, 7.596], [2.794, 3.078, 8.966], [9.868, 5.229, 12.67], [2.242, 5.518, 10.969], [0.295, 9.298, 16.247], [8.94, 2.442, 6.995], [2.239, 0.499, 6.28], [9.228, 8.556, 6.938], [8.087, 7.658, 6.168], [5.133, 6.892, 8.561], [8.111, 5.044, 6.57], [3.501, 2.99, 6.132], [4.367, 2.756, 9.165], [4.866, 2.257, 6.622], [8.997, 4.298, 11.66], [2.849, 6.98, 5.775], [6.401, 4.41, 10.628], [3.508, 9.333, 8.456], [3.264, 0.193, 7.562], [6.653, 6.576, 8.112], [2.259, 8.384, 7.992], [7.524, 7.655, 10.969], [1.432, 5.446, 16.215], [1.878, 2.818, 12.788], [4.256, 10.338, 11.393], [0.204, 7.961, 6.48], [2.233, 4.386, 9.796], [7.718, 2.178, 10.686], [6.202, 5.991, 12.526], [4.521, 9.151, 12.428], [6.474, 4.075, 14.959], [8.663, 4.085, 9.106], [6.914, 0.849, 10.244], [3.766, 9.739, 9.981], [1.897, 7.042, 10.47], [5.332, 5.503, 11.215], [1.924, 1.792, 9.396], [10.327, 4.696, 14.129], [9.102, 10.183, 6.685], [2.8, 1.732, 5.35], [9.939, 0.973, 8.914], [10.549, 7.882, 23.205], [5.317, 10.307, 19.965], [10.517, 5.339, 18.24], [7.048, 2.634, 23.207], [1.846, 5.037, 19.933], [1.801, 3.927, 23.579], [3.548, 1.159, 21.818], [5.344, 5.03, 19.939], [10.547, 9.134, 21.621], [3.548, 2.633, 23.205], [5.309, 1.07, 18.377], [10.492, 9.088, 19.48], [8.896, 6.515, 12.903], [8.629, 6.26, 18.242], [8.799, 1.488, 23.632], [3.548, 6.41, 21.82], [7.05, 6.409, 21.819], [8.797, 9.177, 23.579], [8.799, 5.297, 22.106], [8.906, 2.501, 16.236], [10.549, 6.411, 21.816], [1.797, 1.486, 23.63], [1.869, 1.143, 18.28], [5.266, 6.083, 16.227], [7.021, 7.48, 17.979], [10.621, 3.705, 19.518], [3.549, 7.883, 23.206], [5.298, 1.487, 23.631], [1.944, 10.304, 19.894], [1.019, 5.293, 12.121], [10.548, 1.16, 21.819], [3.614, 2.23, 18.004], [4.287, 9.461, 15.382], [5.299, 6.737, 23.631], [5.236, 6.354, 18.227], [7.048, 9.132, 21.623], [10.548, 3.884, 21.625], [7.032, 10.368, 17.963], [7.083, 8.923, 19.485], [8.678, 1.078, 17.813], [7.05, 7.882, 23.206], [1.658, 7.789, 19.517], [10.413, 8.272, 17.478], [5.294, 3.928, 23.58], [8.795, 3.929, 23.581], [1.791, 2.486, 19.858], [7.049, 1.16, 21.819], [5.352, 2.471, 19.841], [8.801, 6.736, 23.632], [5.298, 0.046, 22.106], [8.673, 10.26, 19.971], [0.641, 2.915, 17.693], [3.548, 3.883, 21.621], [3.557, 3.628, 19.542], [7.028, 3.626, 19.546], [1.797, 0.047, 22.104], [3.564, 5.014, 18.094], [5.298, 5.297, 22.107], [5.298, 9.177, 23.58], [8.797, 0.048, 22.106], [7.048, 3.882, 21.623], [6.974, 4.913, 17.959], [3.509, 8.852, 19.483], [1.796, 9.178, 23.577], [0.518, 8.585, 14.853], [8.66, 5.048, 19.944], [3.548, 9.132, 21.622], [10.548, 2.633, 23.207], [1.951, 6.224, 18.142], [1.798, 5.297, 22.107], [1.797, 6.737, 23.631], [1.083, 0.476, 13.833], [5.256, 7.804, 19.724], [9.101, 1.774, 13.589], [8.917, 7.769, 19.605], [7.483, 3.807, 16.336], [3.521, 7.545, 17.854], [8.856, 5.142, 16.396], [3.284, 9.695, 16.48], [1.041, 9.353, 13.669], [5.026, 8.526, 14.026], [9.624, -0.006, 16.108], [4.252, 6.934, 13.987], [1.726, 10.089, 16.653], [0.986, 2.896, 15.234], [4.958, 5.388, 14.668], [3.772, 10.218, 17.916], [6.78, 2.416, 17.658], [1.736, 4.081, 14.012], [3.448, 4.386, 14.562], [8.839, 2.579, 19.259], [10.472, 0.392, 18.461], [10.077, 1.506, 14.84], [10.608, 4.293, 16.346]]}, "run_times": ["melt and quench of 2 cells with the learned potential PET-MAD, 64 runs (166 atoms): 2,324 to 5,666 s each on 4 vCPUs (AMD EPYC, Intel Xeon).", "r²SCAN relaxation, 128 runs (166 atoms): 115 to 806 s each on 16 vCPUs (AMD EPYC, Intel Xeon).", "HSE06 single point, 4 runs (166 atoms): 637 to 804 s each on 16 vCPUs (AMD EPYC, Intel Xeon)."]}